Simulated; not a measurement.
{"formula": "Ag2HgSiS4", "space_group": "Pmn2_1", "property": "point defect", "of": {"defect": "Si vacancy"}, "method": {"name": "HSE06 supercell at one k-point, with the atoms held where r²SCAN left them after a search in PBEsol, and corrected for its size", "program": "VASP 6.6.1, with our DFT code for the band gap and the permittivities, and pydefect 0.10.1 for the correction"}, "notes": ["Charges from +4 to −4 were calculated, in a supercell of 48 atoms whose images lie 9.7 Å apart. There, at one mean-value k-point, away from Γ, VASP relaxed 66 defect structures with PBEsol, and then, with r²SCAN, the best at each charge that the defect held. A relaxation stops, often at its first step in the second functional, once it is predicted to gain under 4 meV more in the first or 8 meV in the second, and that gain is counted. One that runs out of steps may have up to 50 meV left. The size correction (after Kumagai and Oba) uses a static permittivity of 9.7 to 16.7 by axis.", "The remaining notes are on the crystal's structure and ground state.", "r²SCAN puts Cu's and Ag's filled d levels too high, so such a compound's gap is typically 0.6 to 1.1 eV too narrow, and can close."], "caution": "Some of these results are doubtful; see the notes after them.", "values": {"host_band_gap_eV": 1.65, "stable_charges": [2, 0, -2, -3], "further_charges_may_be_stable": true, "transition_levels": [{"charges": "+2/0", "above_valence_band_eV": 0.9, "below_conduction_band_eV": 0.76}, {"charges": "0/-2", "above_valence_band_eV": 1.16, "below_conduction_band_eV": 0.5}, {"charges": "-2/-3", "above_valence_band_eV": 1.56, "below_conduction_band_eV": 0.1}]}, "structure": {"cell": {"a": 7.665, "b": 7.04, "c": 6.636}, "sites": [["Ag", "4b", 0.2412, 0.1707, 0], ["Hg", "2a", 0, 0.3673, 0.4858], ["Si", "2a", 0, 0.6756, 0.9825], ["S", "2a", 0, 0.3913, 0.8726], ["S", "2a", 0, 0.6852, 0.3037], ["S", "4b", 0.2252, 0.827, 0.8778]], "relaxed_in": "r²SCAN", "starting_structure": "a guess, made by putting other elements into another crystal's structure, and relaxing or resizing it with learned potentials"}, "ground_state": {"method": "r²SCAN", "program": "our DFT code", "energy_above_hull_meV_per_atom": 0, "magnetic_order": "none"}, "notes_on_the_results": {"notes": ["VASP then ran HSE06 on nine of the defect's structures and on the perfect cell, with the atoms held. Those are the states that were stable in r²SCAN or might become so, and the hybrid hasn't tested any other charge. The valence-band top is the perfect cell's highest level, moved by r²SCAN's step from its k-point to the true top, and the gap of 1.7 eV is HSE06's by our DFT code. These values leave out spin–orbit coupling, which hardly changes the ground state's gap.", "As the Fermi level rises through the gap, the defect's charge goes from +2 to 0, then −2, then −3. (+2/0) lies 0.90 eV above the valence-band top and 0.76 eV below the conduction-band bottom. It takes more than one electron at once, but there the charge +1 lies 0.03 eV higher, so near that a negative U isn't shown. (0/−2) lies 1.16 eV above the valence-band top and 0.50 eV below the conduction-band bottom. It takes more than one electron at once (negative U), and there the charge −1 lies 0.11 eV higher. (−2/−3) lies 1.56 eV above the valence-band top and 0.10 eV below the conduction-band bottom.", "Counting from the valence-band top, the study from r²SCAN's energies, in the same gap, has (+2/0) at 0.72 eV; (0/−2) at 1.12 eV; (−2/−3) at 1.29 eV; (−3/−4) at 1.59 eV.", "At a charge of −3, with one unpaired electron and 52% of the atoms' spin on one Hg and one S, one Hg atom nearby moves 2.0 Å towards the site, and then has 4 S at 2.57 to 2.68 Å and 1 Ag at 3.04 Å, while one other Hg atom moves 1.3 Å towards the site, and two S have formed a bond of 2.07 Å. At a charge of −2, one Hg atom nearby moves 1.9 Å towards the site, and then has 5 S at 2.58 to 3.15 Å, and two S have formed a bond of 2.07 Å. At a charge of 0, one S atom nearby moves 2.2 Å, into the empty site, and then has 3 S at 2.04 to 2.21 Å. At a charge of +2, one S atom nearby moves 2.2 Å, into the empty site, and then has 3 S at 2.05 to 2.13 Å.", "At a charge of 0, HSE06 leaves a force of 0.8 eV/Å, net of any in the perfect cell, on an atom, so that state might gain up to some tenths of an eV by relaxing.", "At a charge of 0 and −2 at least one starting structure didn't settle, or rearranged the whole cell, and is left out. At a charge of −2 or above, the vacancy's holes can bond the anions around it in many ways. So further starting structures brought those anions together, or moved one towards the empty site. The most promising new structures, if any, were also relaxed in r²SCAN, and count where it finds them clearly lower. A still lower one isn't ruled out. That near the conduction-band bottom, and at so high a charge, (−2/−3) may not lie in the gap at all, given the error of the correction for the cell's size.", "At a charge of 0 and +2 it has in effect become S on Si's site beside a vacancy of S. No barrier to that change was calculated, so a plain vacancy may persist, with other levels. Only the nearest neighbours are listed, so longer bonds may be left out."], "on_the_method": {"known_error": "This sort of defect wasn't checked systematically, but donors' levels deeper than 0.1 eV were 0.3 eV from measured ones on average, and anion vacancies' 0.5 eV."}}, "run_times": {"this_property": ["Our DFT code, r²SCAN single point (16 atoms, 36 k-points): 14 s on 4 vCPUs (AMD EPYC).", "Our DFT code, HSE06 single point (16 atoms, 54 k-points): 2.8 min on 16 vCPUs (AMD EPYC).", "Our DFT code, r²SCAN single point with band energies (16 atoms, 54 k-points, bands at 4 k-points): 20 s on 4 vCPUs (AMD EPYC).", "Our DFT code, r²SCAN DFPT Γ-point phonons, permittivity and Born charges with their ground state (16 atoms, 72 k-points, 294-point k-mesh for the density and further k-points of its own for the field's response): 4.0 min on 16 vCPUs (AMD EPYC).", "Our DFT code, r²SCAN DFPT Γ-point phonons with their ground state (16 atoms, 250 k-points): 3.8 min on 16 vCPUs (AMD EPYC).", "pydefect, finite-size charge corrections, 87 runs: 2 to 4 s each on 4 vCPUs (AMD EPYC), summing to 3.6 min.", "Its runs, timed or not, include those on the perfect crystal, and the semilocal search for the defect's structures."]}}